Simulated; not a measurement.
{"series": "Core levels of the products of the adsorption of the compounds MH3 on bare NiSi(010), in the setting Pnma, whose b is the shortest axis", "what_changes": "the central atom M", "about": "These values are gathered from the members' own records, and the series may have further members that aren't given here. A pair of members is compared in the methods that have both. The methods disagree on it if two put it in opposite orders, each by more than any stated margin, and it's otherwise too close to tell if one is within that margin. Signs are counted likewise. A percentage is null where the mean size is within the margin. Agreement between methods doesn't show that they're right.", "quantities": [{"quantity": "shift of the named atom's line from the free molecule's, in eV", "methods_and_checks": ["Plane-wave PAW DFT in VASP 6.6.1, as the difference of total energies with and without a core hole, corrected on a surface for the hole's periodic images. Each functional takes the same structure, which r²SCAN+rVV10 in our DFT code relaxed, mostly from a learned potential's proposal. Each element's binding energies are tied to one measured line, so the functionals' agreement on their size shows little, and it's their changes between members that test them. The runs have a frozen core, and on our test molecules r²SCAN's 2p shifts of Al, Si, P and S were on average 6 to 7% larger than all-electron PySCF's, by up to 0.6 eV, and some metals' were off by as large a share or more. A small shift whose initial- and final-state parts nearly cancel can be off by a larger one. A member with unlike atoms of an element gives the sort that its note names. Unless the quantity names an element, that atom can be of another element from one member to the next, as the one that binds comes first. Outside metals each face has its own zero, its vacuum level, so a change of binding energy between faces includes that of their potentials, and spectra wouldn't show it as it stands. Members can differ in their site and coverage, and their own records have the known errors."], "members": [{"member": "PH3", "note": "2p3/2 of P in PH2, bonded to 2 H, and to 2 Si of the surface; counted from free PH3's P bonded to 3 H; its sort is unchecked against measurements", "r²SCAN": -2.0, "RPBE": -2.22, "PBEsol": -2.03}, {"member": "AsH3", "note": "3d5/2 of As in AsH, bonded to H, and to Si and 2 Ni of the surface; counted from free AsH3's As bonded to 3 H; its sort is unchecked against measurements", "r²SCAN": -3.32, "RPBE": -3.38, "PBEsol": -3.15}], "agreement": {"margin": 0.1, "all methods": {"on_each_member's_sign": {"agree": 2, "disagree": 0}, "on_each_pair's_order": {"agree": 1, "disagree": 0}}, "RPBE against r²SCAN": {"on_each_member's_sign": {"agree": 2, "disagree": 0}, "on_each_pair's_order": {"agree": 1, "disagree": 0}, "mean_difference": -0.14, "mean_absolute_difference_as_percent_of_the_mean_size": 5.3, "mean_absolute_difference_in_changes_between_members_as_percent_of_their_mean_size": 12.1}, "PBEsol against r²SCAN": {"on_each_member's_sign": {"agree": 2, "disagree": 0}, "on_each_pair's_order": {"agree": 1, "disagree": 0}, "mean_difference": 0.07, "mean_absolute_difference_as_percent_of_the_mean_size": 3.8, "mean_absolute_difference_in_changes_between_members_as_percent_of_their_mean_size": 15.2}}}, {"quantity": "shift from the substrate's own line, of a surface atom that the species has changed, in eV", "methods_and_checks": ["Plane-wave PAW DFT in VASP 6.6.1, as the difference of total energies with and without a core hole, corrected on a surface for the hole's periodic images. Each functional takes the same structure, which r²SCAN+rVV10 in our DFT code relaxed, mostly from a learned potential's proposal. Each element's binding energies are tied to one measured line, so the functionals' agreement on their size shows little, and it's their changes between members that test them. The runs have a frozen core, and on our test molecules r²SCAN's 2p shifts of Al, Si, P and S were on average 6 to 7% larger than all-electron PySCF's, by up to 0.6 eV, and some metals' were off by as large a share or more. A small shift whose initial- and final-state parts nearly cancel can be off by a larger one. A member with unlike atoms of an element gives the sort that its note names. Unless the quantity names an element, that atom can be of another element from one member to the next, as the one that binds comes first. Outside metals each face has its own zero, its vacuum level, so a change of binding energy between faces includes that of their potentials, and spectra wouldn't show it as it stands. Members can differ in their site and coverage, and their own records have the known errors."], "members": [{"member": "PH3", "note": "2p3/2 of surface Si bonded to 4 Ni and Si, and to P of the species; its sort is unchecked against measurements", "r²SCAN": -0.09, "RPBE": -0.11, "PBEsol": -0.08}, {"member": "AsH3", "note": "2p3/2 of surface Ni bonded to 4 Si, and to As of the species; its sort is unchecked against measurements", "r²SCAN": -0.65, "RPBE": -0.63, "PBEsol": -0.63}], "agreement": {"margin": 0.1, "all methods": {"on_each_member's_sign": {"agree": 1, "disagree": 0, "too_close_to_tell": 1}, "on_each_pair's_order": {"agree": 1, "disagree": 0}}, "RPBE against r²SCAN": {"on_each_member's_sign": {"agree": 1, "disagree": 0, "too_close_to_tell": 1}, "on_each_pair's_order": {"agree": 1, "disagree": 0}, "mean_difference": 0.0, "mean_absolute_difference_as_percent_of_the_mean_size": 5.4, "mean_absolute_difference_in_changes_between_members_as_percent_of_their_mean_size": 7.1}, "PBEsol against r²SCAN": {"on_each_member's_sign": {"agree": 1, "disagree": 0, "too_close_to_tell": 1}, "on_each_pair's_order": {"agree": 1, "disagree": 0}, "mean_difference": 0.015, "mean_absolute_difference_as_percent_of_the_mean_size": 4.1, "mean_absolute_difference_in_changes_between_members_as_percent_of_their_mean_size": 1.8}}}]}